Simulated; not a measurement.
{"formula": "Ag3BiSe3", "space_group": "R3c", "property": "Bader charges", "method": {"name": "r²SCAN+rVV10, with Bader's analysis of the density", "program": "our DFT code", "known_error": "In our tests on over 100 crystals, our DFT code's and VASP's mean charges of an element differed by 0.01 e in the median, and by about 0.3 e at most, in perchlorates, where our DFT code's match a calculation with all the electrons."}, "notes": ["A Bader charge is not an oxidation state: in a salt it's usually smaller, and in an alloy it also counts how the atoms share the space.", "Our own script averages the atoms' charges, and gives any maximum of the density on a bond between two like atoms of a non-metal or metalloid to those atoms.", "The values leave out spin–orbit coupling.", "The remaining notes are on the crystal's structure and ground state.", "r²SCAN+rVV10 puts Cu's and Ag's filled d levels too high, so such a compound's gap is typically 0.6 to 1.1 eV too narrow, and can close.", "With spin–orbit coupling a gap in r²SCAN+rVV10 is usually too narrow, so it needn't be nearer the real one than the gap without."], "values": {"mean_charges_e": {"Ag": 0.31, "Bi": 1.03, "Se": -0.65}, "mean_basin_volumes_Å3": {"Ag": 20.7, "Bi": 25.8, "Se": 26.7}}, "structure": {"cell": {"a": 11.774, "c": 8.393}, "sites": [["Ag", "18b", 0.029, 0.3995, 0], ["Bi", "6a", 0, 0, 0.1716], ["Se", "18b", 0.2065, 0.4448, 0.6548]], "relaxed_in": "r²SCAN+rVV10", "starting_structure": "a calculated one, made by putting other elements into a structure from the Materials Project or the Crystallography Open Database and relaxing it with the learned potential PET-OMat"}, "ground_state": {"method": "r²SCAN+rVV10", "program": "our DFT code", "energy_above_hull_meV_per_atom": 46, "magnetic_order": "none"}, "run_times": {"this_property": ["Our DFT code, r²SCAN+rVV10 single point with Bader charges (14 atoms, 5×5×5 k-mesh): 47 s on 4 vCPUs (AMD EPYC)."]}}